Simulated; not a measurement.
{"formula": "MgCrO4", "space_group": "Cmcm", "property": "refractive index and optical absorption", "method": {"name": "r²SCAN by independent particles, moved to HSE06's gap, without excitons, local fields, phonons or spin–orbit coupling", "program": "dft", "known_error": "In our tests on 54 crystals with direct gaps over 1.2 eV, it missed the refractive index measured below the gap by 3% on average, while Abbe numbers were about a quarter too high, and absorption near the edge was often only half the measured."}, "notes": ["The chromate ion also absorbs light below this gap, by an excitation within the ion, so the gap is no edge of absorption. The onsets and the Abbe number are then too high, and the index too low.", "The onsets share the error of HSE06's gap. We have no test on chromates, and in our tests on 35 oxides of other early transition metals with wide gaps, HSE06 lay 1.0 eV above the measured edge of absorption on average.", "The remaining notes are on the crystal's structure and ground state.", "In a chromate or an alkali metal's vanadate, the gap in r²SCAN can be too wide, as four were by 15 to 23% in our tests."], "values": {"refractive_index_at_long_wavelengths": 2.09, "electronic_permittivity": 4.36, "refractive_index_at_589_nm": 2.18, "refractive_index_at_589_nm_by_polarisation": {"along a": 2.18, "along b": 2.16, "along c": 2.19}, "birefringence_at_long_wavelengths": 0.026, "birefringence_at_589_nm": 0.026, "abbe_number": 16, "onset_of_direct_absorption_at_1_per_μm_eV": 3.88, "onset_above_band_gap_eV": 0.1, "onset_of_direct_absorption_at_10_per_μm_eV": 4.12, "direct_absorption_at_589_nm_per_μm": 0, "efficiency_of_an_ideal_solar_cell_0.5_μm_thick_by_direct_absorption_percent": 0.1}, "structure": {"cell": {"a": 5.484, "b": 8.315, "c": 6.344}, "sites": [["Mg", "4a", 0, 0, 0], ["Cr", "4c", 0, 0.3587, 0.25], ["O", "8f", 0, 0.2467, 0.0438], ["O", "8g", 0.2478, 0.973, 0.25]], "relaxed_in": "r²SCAN", "starting_structure": "a calculated one from the Materials Project"}, "ground_state": {"method": "r²SCAN", "program": "dft", "energy_above_hull_meV_per_atom": 0, "magnetic_order": "none"}, "notes_on_the_results": {"notes": ["Every transition is moved up by 1.12 eV, which makes the least direct gap 3.88 eV, as in HSE06. The band gap in HSE06 is 3.78 eV, and without phonons nothing is absorbed between the two.", "The transition across r²SCAN's least direct gap, at Γ, is weak: its Kane energy 2|p|²/m is 0.55 eV, as a mean over polarisations (1.7 along a, 0.00 along b and 0.00 along c). The first transition at that point whose mean Kane energy is 1 eV or more lies 2.15 eV higher.", "Some polarisation reaches 1 per μm at 3.88 eV, and at 4.09 eV all of them do, a spread of 0.21 eV. By axis, it is first reached at 3.88 eV along a, 4.07 eV along b and 4.09 eV along c.", "Up to 11 eV, the mean ε₂, smoothed, has peaks of 7.0 at 4.9 eV, 6.7 at 6.8 eV, 4.5 at 8.1 eV and 6.1 at 8.7 eV."]}, "run_times": {"this_property": ["HSE06 single point with band energies (12 atoms, 84 k-points, bands at 1 k-point): 29 s on 16 vCPUs (AMD EPYC).", "r²SCAN single point with independent-particle optics, 2 runs (12 atoms, 128 k-points): 8 s (1 k-point for the optics, 29 empty bands) and 2.6 min (44 empty bands) on 4 vCPUs (AMD EPYC).", "Together these used 19 vCPU-minutes."]}}